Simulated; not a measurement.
{"formula": "Cu2InSeS2", "space_group": "Cc", "property": "plasma frequency and Fermi velocity", "method": {"name": "r²SCAN", "program": "The DFT code and BoltzTraP2 26.3.1", "known_error": "In our tests on 28 metals, its plasma frequencies missed the measured ones by 13% in the median and were mostly too high, most of all in the magnets Fe and FeSn, at 1.7 and 2.6 times the measured."}, "notes": ["BoltzTraP2 interpolated the bands from 249 irreducible k-points. The sums over the Fermi surface are at 300 K, without spin–orbit coupling. The plasma frequency is Drude's, unscreened. All electrons are taken to have one mean free path λ, which isn't calculated. Correlations that make electrons heavier are left out."], "structure": {"cell": {"a": 6.745, "b": 11.7, "c": 6.699, "beta": 109}, "sites": [["Cu", "4a", 0, 0.0898, 0], ["Cu", "4a", 0.0071, 0.2544, 0.4813], ["In", "4a", 0.4976, 0.0906, 0.4955], ["Se", "4a", 0.4017, 0.4152, 0.1249], ["S", "4a", 0.3611, 0.0927, 0.1001], ["S", "4a", 0.3632, 0.262, 0.6253]], "relaxed_in": "r²SCAN", "starting_structure": "a calculated one from the Open Quantum Materials Database"}, "values": {"plasma_frequency_eV": 2.55, "rms_fermi_velocity_1e5_m_per_s": 3.33, "resistivity_times_mean_free_path_1e-16_ohm_m2": 26.9, "lowest_plasma_frequency_eV": 2.22, "highest_plasma_frequency_eV": 3.01, "resistivity_times_mean_free_path_along_best_axis_1e-16_ohm_m2": 19.5, "resistivity_times_mean_free_path_along_worst_axis_1e-16_ohm_m2": 34.9}, "ground_state": {"method": "r²SCAN", "program": "dft", "energy_above_hull_meV_per_atom": 5, "magnetic_order": "none"}, "notes_on_the_results": {"notes": ["The plasma frequency is 3.01 eV at 11° from c, 2.34 at 11° from the normal to the bc plane and 2.22 along b, with a root mean square of 2.55. On their own k-mesh, these sums have 0.47 states per eV and atom at the Fermi level.", "The resistivity times λ is 19.5 × 10⁻¹⁶ Ω m² at 10° from c, 31.5 at 10° from the normal to the bc plane and 34.9 along b, with a harmonic mean of 26.9."]}, "run_times": {"this_property": ["r²SCAN single point with band energies, 3 runs (12 atoms, 192 k-points): from 18 s (bands at 94 k-points) to 75 s (bands at 320 k-points) on 16 vCPUs (AMD EPYC), summing to 2.2 min.", "BoltzTraP2, band interpolation and Boltzmann transport, 2 runs (12 atoms, 5 bands): 3 s (249 irreducible k-points) and 4 s (94 irreducible k-points) on 4 vCPUs (AMD EPYC).", "Together these used 35 vCPU-minutes."]}}